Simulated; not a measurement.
{"formula": "Ba5Pt2Zn5", "space_group": "C2/m", "property": "optical response and colour of a metal", "method": {"name": "r²SCAN", "program": "dft", "known_error": "In our tests on 21 metals, its reflectance near 633 nm missed the measured one by 4 percentage points in the median, but by 19 to 28 in copper, TiN and AuAl₂, and in an earlier test by 38 in VN."}, "notes": ["The spectrum is that of independent particles, without local fields or spin–orbit coupling. The free electrons' damping isn't calculated, but taken as 0.1 eV. The transitions between bands are smeared by 0.1 eV, and their lifetimes, which would smooth peaks and dips, are left out.", "A reflectance is a flat surface's at normal incidence, and the colour is that of its mirror reflection in daylight. They and ε are means over polarisations. The film is free-standing and has that mean ε, and the sunlight is AM1.5G. The sphere is far smaller than the wavelength, and a value for a range is a mean over photon energy.", "The lowest plasmon is taken as the first energy at which ε₁ rises through zero with an ε₂ under 2, or under 5 if that zero is sharp. The strongest peak of energy loss can lie far higher."], "values": {"unscreened_plasma_energy_of_free_electrons_eV": 2.76, "least_unscreened_plasma_energy_over_polarisations_eV": 2.48, "polarisation_of_plasmon_and_onset": "in the direction in which the crystal conducts best", "lowest_plasmon_eV": 7.24, "interband_onset_eV": null, "reflectance_percent": {"450 nm": 41, "550 nm": 49, "633 nm": 58, "650 nm": 59}, "permittivity_at_633_nm": {"ε1": -6.8, "ε2": 11}, "interband_ε2": {"0.5 eV": 53, "0.75 eV": 40, "1 eV": 29, "1.25 eV": 21, "1.5 eV": 17, "2 eV": 10, "3 eV": 6.7, "5 eV": 2.9}, "plasmonic_quality_−ε1/ε2_at_633_nm": 0.62, "colour_CIELAB": {"L*": 77, "a*": 4, "b*": 9, "C*": 10}, "sunlight_absorbed_by_an_opaque_piece_percent": 42, "daylight_through_a_10_nm_film_percent": 44, "width_of_hyperbolic_range_eV": 0.0, "absorption_of_a_small_sphere_in_water_um2_per_um3": {"400 to 700 nm": 31, "700 to 1350 nm": 7.6}, "mean_interband_ε2_from_800_to_2500_nm": 30}, "structure": {"cell": {"a": 17.384, "b": 4.421, "c": 12.664, "beta": 129.61}, "sites": [["Ba", "2a", 0, 0, 0], ["Ba", "4i", 0.3101, 0, 0.4228], ["Ba", "4i", 0.3867, 0, 0.1924], ["Pt", "4i", 0.3855, 0, 0.7392], ["Zn", "2c", 0, 0, 0.5], ["Zn", "4i", 0.0738, 0, 0.315], ["Zn", "4i", 0.2944, 0, 0.8381]], "relaxed_in": "r²SCAN", "starting_structure": "a calculated one from the Alexandria database"}, "ground_state": {"method": "r²SCAN", "program": "dft", "energy_above_hull_meV_per_atom": 59, "magnetic_order": "none"}, "notes_on_the_results": {"notes": ["The free electrons' plasma energy is 2.76 eV (2.9 along b, 2.9 nearly perpendicular to the bc plane and 2.5 at 7° from c). The plasmon is given for light polarised in the direction in which the crystal conducts best. With the transitions between bands, the lowest plasmon lies at 7.24 eV, where that polarisation's ε₁ rises through zero and ε₂, with the free electrons' part, is 1.5.", "For light polarised in the direction in which the crystal conducts best, the ε₂ of the transitions between bands is already over 1 at 0.3 eV, the lowest energy that is looked at, so no onset is given. A clear window, in which it stays under 1 just above the plasmon, is looked for only where the plasmon lies under 5 eV.", "At 633 nm, by axis, ε is −8.9 + 13i at 21° from c, −8.2 + 13i along b and −3.3 + 7.1i at 60° from a. Depending on the polarisation, the reflectance runs from 49 to 64%, a contrast of 15 points.", "Between 0.5 and 5 eV, a small sphere of it in water absorbs with its most prominent peak at 4.97 eV, where its cross-section for each volume is 118 μm² per μm³ and ε is −2.5 + 2.5i for the polarisation that absorbs most. The sphere's plasmon needs ε₁ near −3.5 and a small ε₂.", "From 2.49 eV to 4.01 eV, ε₁ is negative for one polarisation and positive for another, and that is the widest of several such stretches. But to count as hyperbolic it has to be larger in size than ε₂ in both, and no such range is 0.05 eV wide. Within that stretch it comes nearest at 2.72 eV, where ε is −3.3 + 5.9i along b and 1.7 + 6.0i at 58° from c."]}, "run_times": {"this_property": ["r²SCAN single point with independent-particle optics (12 atoms, 180 k-points, 211 bands, k·p interpolation between the k-points): 72 s on 16 vCPUs (AMD EPYC)."]}}